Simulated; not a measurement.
{"formula": "LiCoAs", "space_group": "P4/nmm", "property": "magnetic ordering temperature, exchange couplings and magnons", "method": {"name": "r²SCAN linear response, with a classical Monte Carlo", "program": "The DFT code and UppASD 6.0.2"}, "notes": ["The spins are turned slightly, with all the electrons free to relax, and the energy is mapped on E = −Σ J e·e over pairs of unit vectors, so a positive J favours parallel spins.", "The Curie–Weiss temperature is much rougher than an ordering temperature, and can have the wrong sign where couplings compete.", "A coupling's neighbours are the number of such pairs that an atom of its first site has, on average.", "The remaining notes are on the crystal's structure and ground state.", "r²SCAN can give a metal moments that are too large, or that the real one lacks, and can choose the wrong order."], "caution": "Some of these results are doubtful; see the notes after them.", "values": {"neel_temperature_K": 96, "mean_field_temperature_K": 149, "curie_weiss_temperature_K": -157, "model_keeps_the_order": true, "magnon_bandwidth_meV": 154, "fastest_magnon_speed_km_per_s": 77, "mean_spins_with_what_they_induce_μB": {"Co": 0.87}, "chief_couplings": [{"pair": "Co–Co", "distance_Å": 2.67, "neighbours": 2, "spins": "opposed", "J_meV": -14.4}, {"pair": "Co–Co", "distance_Å": 2.67, "neighbours": 2, "spins": "parallel", "J_meV": -5.7}, {"pair": "Co–Co", "distance_Å": 3.78, "neighbours": 4, "spins": "opposed", "J_meV": -7.5}, {"pair": "Co–Co", "distance_Å": 5.35, "neighbours": 2, "spins": "parallel", "J_meV": -3.2}, {"pair": "Co–Co", "distance_Å": 5.35, "neighbours": 2, "spins": "parallel", "J_meV": 2.4}, {"pair": "Co–Co", "distance_Å": 5.98, "neighbours": 8, "spins": "half opposed", "J_meV": -0.46}, {"pair": "Co–Co", "distance_Å": 7.11, "neighbours": 8, "spins": "parallel", "J_meV": 0.9}, {"pair": "Co–Co", "distance_Å": 8.02, "neighbours": 2, "spins": "parallel", "J_meV": 2.2}, {"pair": "Co–Co", "distance_Å": 8.02, "neighbours": 2, "spins": "opposed", "J_meV": 0.8}, {"pair": "Co–Co", "distance_Å": 8.49, "neighbours": 4, "spins": "opposed", "J_meV": 0.8}, {"pair": "Co–Co", "distance_Å": 8.49, "neighbours": 12, "spins": "33% opposed", "J_meV": 0.4}]}, "structure": {"origin_choice": 2, "cell": {"a": 3.782, "c": 6.019}, "sites": [["Li", "2c", 0.25, 0.25, 0.3297], ["Co", "2a", 0.75, 0.25, 0], ["As", "2c", 0.25, 0.25, 0.7755]], "relaxed_in": "r²SCAN", "starting_structure": "a calculated one from the Materials Project"}, "ground_state": {"method": "r²SCAN", "program": "dft", "energy_above_hull_meV_per_atom": 0, "magnetic_order": "antiferromagnetic"}, "notes_on_the_results": {"notes": ["The state that began with all its spins parallel has moments of quite other sizes, and lies 9.1 meV per spin above this order in r²SCAN, which is far less than in the model. So its spins don't follow the model, and none of these values can be relied on.", "In this calculation it is a metal.", "All of one atom's couplings add up to: Co +56.3 meV. In such a sum each counts as positive where it favours this order. The model fades them out between 12 and 24 Å, and each sum is of the faded ones, though the chief couplings are given whole. Pairs that the crystal's symmetry relates have different couplings in this order, which no Heisenberg model on a rigid lattice would give. One cause may be that the order strains the cell, so that the pairs' lengths differ from those listed by up to 0.06 Å. The couplings are therefore averaged for all but the magnons, and then add up to: Co +38.4 meV. In the model, parallel spins lie 40 meV per spin above this order, with the structure held.", "In the model this order is stable against every small turn, so no spiral, canting or other order lies lower.", "Moments this small change their size as they turn, which the model leaves out, so the temperatures may be wrong by a factor of two or more. Couplings that oppose this order cancel 57% of those that favour it. The Monte Carlo's figure is sensitive to errors in that share.", "The magnons are from linear spin-wave theory without anisotropy. The long waves' speed in the slowest direction couldn't be settled. The higher magnons would be broadened by the electrons' spin flips. The model holds these small moments at a fixed size, so its magnons may be far off.", "The response is on a k-mesh of 512 points, with a smearing of 0.1 eV.", "A metal's distant couplings converge slowly. In our test on 142 metals of up to 16 atoms, by the force theorem, a k-mesh 1.5 times as fine, with the couplings faded out by 36 Å, changed the mean-field temperature by a median 1%. It changed those stiffnesses and magnon speeds that we would give as values by a median 3%, and one in ten by over 14%, and it reversed the order's stability against small turns in 9 of the metals.", "The remaining notes are on the crystal's structure and ground state.", "In its magnetic order, a distortion strains the crystal by up to 1.2%, which is averaged out in the structure that is given."]}, "run_times": {"this_property": ["r²SCAN single point (12 atoms, 75 k-points, spin-polarised, light settings): 11 s on 4 vCPUs (AMD EPYC).", "r²SCAN single point with exchange couplings (12 atoms, 512 k-points, spin-polarised): 8.2 min on 8 vCPUs (Intel Xeon).", "UppASD, classical Heisenberg Monte Carlo temperature scan with the model's ground state and spin waves (4 spins and 2,640 couplings per cell, supercells of some thousands of spins): 5.0 min on 4 vCPUs (AMD EPYC).", "Together these used 87 vCPU-minutes."]}}